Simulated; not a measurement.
{"formula": "TiRu7O16", "space_group": "Immm", "property": "lattice thermal conductivity", "of": {"temperature_K": 300}, "method": {"name": "the phonons' Boltzmann equation with three-phonon, four-phonon and isotope scattering but none by electrons or spins, and wave-like tunnelling between branches, on forces from r²SCAN", "program": "The DFT code, phono3py 4.13 and FourPhonon 1.3, with our own scripts for the force constants", "known_error": "In our test on six metals, against the lattice's part in published calculations that have the electrons' scattering, three came within 15% and three were about 2 to 4 times too high, and four carbides and nitrides that we checked for their high values were 4 to 9 times too high."}, "notes": ["The conductivity is the ordered model's. Scattering by disorder is left out, so the disordered alloy's may be several times lower, above all where it mixes unlike masses.", "The conductivity is a mean over directions, for the perfect lattice as it is at 0 K, whether or not that survives to this temperature.", "The force constants were fitted to the forces in 58 randomly displaced supercells, without the long-range forces of Born charges, which need a gap.", "The forces are those of the ferrimagnetic state that was calculated, at 0 K. Heat that the spins carry is left out, and so is their scattering of phonons. That scattering would lower the lattice's part, above all where the spins are disordered.", "In r²SCAN the crystal has no gap, or one of under 0.1 eV. Heat that electrons carry, which is most of a good metal's, is left out, and so is their scattering of phonons. In our test, InAs, InSb and black phosphorus, whose calculated gaps are under 0.1 eV, came within 13% of their measured conductivities. Cu, TiC and θ-TaN came within 15% of the lattice's part in published calculations that have that scattering, but W was 4 times as high. Al was about 2 to 3.5 times as high as published even without it. TiN, HfN, TaC and NbC, which were checked for their high values, were 4 to 9 times as high as published lattice parts.", "The strongest bonds set the cubic forces' share, which says little of a loosely held atom.", "The carriers' medians are weighted by the heat that each mode carries, and that of the free path needn't be the product of the other two. These medians follow whichever modes still carry the heat, so more scattering can raise them.", "Branches are counted from the lowest at each wavevector.", "The phonons' mesh has 294 wavevectors, and a listed mode's share of the heat is that of all its equivalent wavevectors together. The modes nearest Γ also stand for the longer waves that the mesh misses, so their shares, and those of the lowest frequencies, depend on the mesh.", "Tunnelling between branches is in the conductivity, and is left out of the shares of the heat and of the medians. Tunnelling isn't calculated again for any figure in grains, with one isotope or without four-phonon scattering.", "The grains' walls are taken to scatter every phonon.", "This cell is nearly made up of copies of a smaller one, whose branches it folds together, so tunnelling's share isn't settled. In our test, on structures that a learned potential relaxed and with its forces, practically pure MgO, Si and AlN in cells of 16 to 64 atoms got 11 to 25% less conductivity than in their own cells, and up to 22% of it counted as tunnelling, against under 1%.", "The heat capacity and the diffusivity too are the vibrations' alone.", "The supercells' electrons are smeared by 0.2 eV, which weakens any anomaly that comes from the Fermi surface.", "Wavevectors q are in the reciprocal axes of the conventional cell.", "The remaining notes are on the crystal's structure and ground state.", "Without a U, r²SCAN can turn an insulating oxide or halide with moments into a metal.", "r²SCAN can give a metal moments that are too large, or that the real one lacks, and can choose the wrong order."], "caution": "Some of these results are doubtful; see the notes after them.", "values": {"conductivity_W_per_m_K": 15, "conductivity_by_axis_W_per_m_K": {"a": 14, "b": 14, "c": 17}, "isotopically_pure_conductivity_W_per_m_K": 15, "conductivity_in_100_nm_grains_W_per_m_K": 8.0, "lattice_thermal_diffusivity_mm2_per_s": 5.2, "isochoric_heat_capacity_MJ_per_m3_K": 2.9, "heat_carriers": {"median_free_path_nm": 83, "median_speed_km_per_s": 4.1, "median_lifetime_ps": 16, "percent_of_heat_capacity_that_carries_half_the_heat": 0.48}, "frequency_below_which_heat_is_carried_cm-1": {"50%": 73, "90%": 207}, "percent_of_heat_by_frequency_cm-1": {"0 to 50": 31, "50 to 100": 37, "100 to 150": 13, "150 to 200": 9, "200 to 250": 6, "250 to 300": 2, "over 300": 3}, "percent_of_heat_by_branch": {"1": 30, "2": 26, "3": 17, "4": 4, "5": 2, "6": 2, "7 to 72": 20}, "modes_that_carry_the_most_heat": [{"branch": 2, "at": "q = (1/7, 0, 0)", "equivalent_wavevectors": 2, "frequency_cm-1": 32, "speed_km_per_s": 4.2, "lifetime_ps": 210, "percent_of_heat": 4.9}, {"branch": 2, "at": "q = (0, 0, 1/3)", "equivalent_wavevectors": 2, "frequency_cm-1": 41, "speed_km_per_s": 4.5, "lifetime_ps": 140, "percent_of_heat": 4.8}, {"branch": 1, "at": "q = (0, 1/7, 1/3)", "equivalent_wavevectors": 4, "frequency_cm-1": 45, "speed_km_per_s": 4.2, "lifetime_ps": 100, "percent_of_heat": 4.6}, {"branch": 1, "at": "q = (0, 1/7, 0)", "equivalent_wavevectors": 2, "frequency_cm-1": 18, "speed_km_per_s": 2.4, "lifetime_ps": 450, "percent_of_heat": 3.4}, {"branch": 3, "at": "q = (1/7, 1/7, 0)", "equivalent_wavevectors": 4, "frequency_cm-1": 71, "speed_km_per_s": 6.6, "lifetime_ps": 31, "percent_of_heat": 3.1}, {"branch": 1, "at": "q = (1/7, 0, 0)", "equivalent_wavevectors": 2, "frequency_cm-1": 19, "speed_km_per_s": 2.5, "lifetime_ps": 330, "percent_of_heat": 2.8}, {"branch": 3, "at": "q = (1/7, 0, 1/3)", "equivalent_wavevectors": 4, "frequency_cm-1": 96, "speed_km_per_s": 7.8, "lifetime_ps": 17, "percent_of_heat": 2.5}, {"branch": 1, "at": "q = (1/7, 1/7, 0)", "equivalent_wavevectors": 4, "frequency_cm-1": 44, "speed_km_per_s": 4.1, "lifetime_ps": 62, "percent_of_heat": 2.4}], "heat_capacity_weighted_anharmonic_linewidth_percent_of_frequency": 1.4, "cubic_forces_at_classical_thermal_displacements_percent_of_harmonic": 15, "four_phonon_percent_of_heat_carrying_phonons_scattering": 8, "tunnelling_percent_of_conductivity": null}, "structure": {"cell": {"a": 6.401, "b": 6.406, "c": 12.325}, "sites": [["Ti", "2a", 0, 0, 0], ["Ru", "2c", 0.5, 0.5, 0], ["Ru", "4i", 0, 0, 0.2483], ["Ru", "4j", 0.5, 0, 0.126], ["Ru", "4j", 0.5, 0, 0.3744], ["O", "4e", 0.3061, 0, 0], ["O", "4f", 0.1958, 0.5, 0], ["O", "8l", 0, 0.1962, 0.374], ["O", "8l", 0, 0.1973, 0.1222], ["O", "8m", 0.3018, 0, 0.2499]], "relaxed_in": "r²SCAN", "starting_structure": "an ordered model of a disordered alloy, made by putting other elements into a structure from the Materials Project or the Crystallography Open Database and relaxing it with the learned potential PET-OMat"}, "ground_state": {"method": "r²SCAN", "program": "dft", "energy_above_hull_meV_per_atom": 22, "magnetic_order": "ferrimagnetic"}, "notes_on_the_results": {"notes": ["Its phonons live so long that scattering by electrons, which is left out, may well dominate. So the conductivity may be several times too high, and fall too fast with temperature.", "The conductivity would be 9% higher without four-phonon scattering, and unchanged in the relaxation-time approximation.", "Our own correction for the longest sound waves, which phono3py's mesh samples poorly, gives 17% of the conductivity.", "A separate calculation of its harmonic spectrum, by frozen waves, found no imaginary mode at its own wavevectors.", "The remaining notes are on the crystal's structure and ground state.", "The ground state leaves out spin–orbit coupling, which is strong on Ru, and can change or remove the moments, and with them the order and any gap."]}, "run_times": {"this_property": ["Drawing of randomly displaced supercells: 2 s on 4 vCPUs (Intel Xeon).", "r²SCAN single point, 60 runs (spin-polarised): from 47 s (72 atoms, 16 k-points) to 6.0 min (120 atoms, 32 k-points) on 16 vCPUs (AMD EPYC), summing to 2.5 h.", "r²SCAN single point, 2 runs (120 atoms, 60 k-points, spin-polarised): 5.8 to 6.5 min each on 32 vCPUs (AMD EPYC).", "phono3py and FourPhonon, phonon Boltzmann transport with three-phonon scattering and randomly sampled four-phonon processes, after a fit of force constants to given forces (24 atoms, 294 three-phonon q-points): 6.2 min on 16 vCPUs (AMD EPYC).", "Together these used 49 vCPU-hours."]}}